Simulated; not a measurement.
{"formula": "Rb2IF", "space_group": "P4/nmm", "property": "refractive index and optical absorption", "method": {"name": "r²SCAN with spin–orbit coupling, by independent particles, with the shift that would give HSE06's gap without the coupling, and without excitons, local fields or phonons", "program": "dft", "known_error": "In our tests it missed 15 measured gaps of compounds of Tl, Pb or Bi by 0.4 eV on average, mostly too low, and eight refractive indices were 4% too high."}, "notes": ["Each transition is smeared by 0.1 eV, which limits how well an onset is placed.", "The onsets rest on HSE06's gap, which is too narrow in such halides, and leave out excitons, which lower a real edge and so take back part of that error. In our tests on five, that gap lay from 1.5 eV under the measured edge of absorption to 0.3 above it.", "The remaining notes are on the crystal's structure and ground state.", "The gap of a halide in r²SCAN+rVV10 is typically 25 to 35% too narrow, by our tests.", "With spin–orbit coupling a gap in r²SCAN+rVV10 is usually too narrow, so it needn't be nearer the real one than the gap without."], "structure": {"origin_choice": 2, "cell": {"a": 5.195, "c": 10.253}, "sites": [["Rb", "2a", 0.75, 0.25, 0], ["Rb", "2c", 0.25, 0.25, 0.3387], ["I", "2c", 0.25, 0.25, 0.7], ["F", "2c", 0.25, 0.25, 0.085]], "relaxed_in": "r²SCAN+rVV10", "starting_structure": "a calculated one from the Alexandria database"}, "values": {"refractive_index_at_long_wavelengths": 1.64, "electronic_permittivity": 2.68, "refractive_index_at_589_nm": 1.66, "refractive_index_at_589_nm_by_polarisation": {"across c": 1.67, "along c": 1.65}, "birefringence_at_long_wavelengths": 0.013, "birefringence_at_589_nm": 0.015, "abbe_number": 32, "onset_of_direct_absorption_at_1_per_μm_eV": 4.97, "onset_above_band_gap_eV": 0.04, "onset_of_direct_absorption_at_10_per_μm_eV": 5.79, "direct_absorption_at_589_nm_per_μm": 0, "efficiency_of_an_ideal_solar_cell_0.5_μm_thick_by_direct_absorption_percent": 0.0}, "ground_state": {"method": "r²SCAN+rVV10", "program": "dft", "energy_above_hull_meV_per_atom": 0, "magnetic_order": "none"}, "notes_on_the_results": {"notes": ["Every transition is moved up by 0.44 eV, which without the coupling would make the least direct gap 5.24 eV, as in HSE06. The coupling narrows r²SCAN's least direct gap by 0.30 eV, to 4.50 eV, which the shift makes 4.94 eV. It narrows r²SCAN's band gap by 0.30 eV, and the same change turns the 5.23 eV in HSE06 into 4.93 eV.", "The polarisations' onsets lie close together: their spread, from where one reaches 1 per μm to where all do, is 0.05 eV.", "Up to 12 eV, the mean ε₂, smoothed by 0.1 eV, has peaks of 3.6 at 6.6 eV, 3.7 at 7.6 eV, 3.4 at 8.5 eV and 3.6 at 9.3 eV.", "Without the coupling, by the same functional and shift, absorption would reach 1 per μm at 5.24 eV, which is 0.01 eV above its band gap of 5.23 eV; the index at 589 nm would be 1.66; the Abbe number would be 32.7; a film's efficiency would be 0.0%."]}, "run_times": {"this_property": ["r²SCAN single point, 2 runs (8 atoms): 8 s (36 k-points) and 16 s (150 k-points) on 4 vCPUs (Intel Xeon).", "r²SCAN single point with band energies, 2 runs (8 atoms, 36 k-points): 10 s (bands at 12 k-points) and 25 s (bands at 44 k-points) on 4 vCPUs (Intel Xeon).", "HSE06 single point with band energies (8 atoms, 18 k-points, bands at 4 k-points): 14 s on 16 vCPUs (Intel Xeon).", "r²SCAN+SOC single point with band energies (8 atoms, 36 k-points, with a search for the band edges over many further k-points): 9 s on 16 vCPUs (Intel Xeon).", "r²SCAN+SOC single point with independent-particle optics (8 atoms, 72 k-points, 4,608-point k-mesh for the optics, 180 bands): 4.7 min on 16 vCPUs (Intel Xeon).", "r²SCAN single point with independent-particle optics (8 atoms, 72 k-points, 4,608-point k-mesh for the optics, 90 bands): 34 s on 16 vCPUs (Intel Xeon).", "r²SCAN single point with independent-particle optics (8 atoms, 64 k-points, 90 bands, k·p interpolation between the k-points): 36 s on 4 vCPUs (Intel Xeon).", "Together these used 96 vCPU-minutes."]}}